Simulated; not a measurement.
{"formula": "CaAg3Sn3", "space_group": "R-3", "property": "electric field gradients and quadrupole couplings", "method": {"name": "r²SCAN", "program": "dft", "known_error": "In our tests on 74 crystals, 83 quadrupole couplings of various elements lay typically 10% from the measured ones, and within 25% four times in five, though small ones can be far off."}, "notes": ["The gradients are for atoms at rest. Vzz is the tensor's principal value of largest size. A coupling is the size of eQVzz/h, for the isotope's tabulated quadrupole moment Q (Stone, IAEA, INDC(NDS)-0833, 2021).", "Spin–orbit coupling is left out, which can move the gradients at and beside Sn. In our tests it moved some heavy elements' by next to nothing, and Bi's in Bi₂Se₃ by over half.", "The remaining notes are on the crystal's structure and ground state.", "r²SCAN puts grey tin, the reference for Sn, about 0.1 eV per atom too far below white tin, the metal (against the real difference in Mehl et al., arXiv:2010.07168). So a metal's formation energy can be about 0.1 eV too high for each Sn atom, as our fit to measured intermetallics also finds, with a wide scatter. That changes its energy above the hull only where elemental Sn is a competing phase."], "caution": "Some of these results are doubtful; see the notes after them.", "structure": {"cell": {"a": 9.002, "c": 14.132}, "sites": [["Ca", "6c", 0, 0, 0.2341], ["Ag", "18f", 0.0566, 0.221, 0.4164], ["Sn", "18f", 0.0193, 0.7586, 0.0688]], "relaxed_in": "r²SCAN", "starting_structure": "a calculated one from the Alexandria database"}, "values": {"sites": {"Ca": {"Vzz_1e21_V_per_m2": -1.63, "asymmetry": 0.0, "Vzz_axis": "along c", "isotope": "43Ca", "quadrupole_coupling_size_MHz": 1.61, "highest_NQR_line_MHz": 0.345}, "Ag": {"Vzz_1e21_V_per_m2": 5.14, "asymmetry": 0.13}, "Sn": {"Vzz_1e21_V_per_m2": 10.0, "asymmetry": 0.8}}}, "ground_state": {"method": "r²SCAN", "program": "dft", "energy_above_hull_meV_per_atom": 102, "magnetic_order": "none"}, "notes_on_the_results": {"notes": ["At Ag and Sn, a coarser mesh of k-points may change the gradient by up to a quarter, or by 0.04 × 10²¹ V/m² where it is small.", "Where the asymmetry is near 1, Vzz's sign and axis say little."]}, "run_times": {"this_property": ["r²SCAN single point with electric field gradients, 2 runs (14 atoms): 16 s (7×7×7 k-mesh) and 26 s (640 k-points) on 16 vCPUs (Intel Xeon)."]}}